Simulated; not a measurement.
{"formula": "Sr5Ag2", "space_group": "C2/c", "property": "magnetic ground state among collinear orders", "method": {"name": "r²SCAN", "program": "dft", "known_error": "On metals with no moment on V to Ni or in an f shell in our tests, it told rightly whether a magnet has a net moment or is an antiferromagnet in 4 of 7, gave moments to 7 of 18 that have no magnetic order, and made weak magnets' moments several times too large. Its competing phases and elements may have used any of our builds. Put on one zero, their energies agreed within 0.13 meV per atom in nine of ten, but about one magnetic run in fifty ended in another state."}, "caution": "Some of these results are doubtful; see the notes after them.", "values": {"magnetic_order": "ferromagnetic", "kind_of_order_is_decided_in_this_method": true, "net_moment_μB_per_formula_unit": 0.23, "magnetisation_T": 0.009, "spin_polarisation_at_fermi_level_percent": -2, "list_of_orders": [{"order": "parallel spins", "energy_meV_per_magnetic_atom": 0}, {"order": "no moments", "energy_meV_per_magnetic_atom": 5.5}]}, "structure": {"cell": {"a": 18.607, "b": 7.501, "c": 8.383, "beta": 97.6}, "sites": [["Sr", "4e", 0, 0.0754, 0.25], ["Sr", "8f", 0.0931, 0.4005, 0.9191], ["Sr", "8f", 0.216, 0.0812, 0.3138], ["Ag", "8f", 0.11, 0.2025, 0.5807]], "relaxed_in": "r²SCAN", "starting_structure": "a calculated one from the Alexandria database"}, "ground_state": {"method": "r²SCAN", "program": "dft", "energy_above_hull_meV_per_atom": 0}, "notes_on_the_results": {"notes": ["By their coarse meshes of k-points, the list's energies can be several meV off.", "The polarisation is averaged over about 0.1 eV, and is negative since it favours the minority spin.", "The moment lies between the atoms. DFT often gives a metal weak moments that the real one lacks, so this one's may not be real.", "This is the lowest state found from eight collinear starts. The list's distances and energies, per Ag, are from rougher runs with fewer k-points, on the structure relaxed from parallel spins. With the two compared states relaxed and with the full k-points, the best other state lies 6.2 meV per Ag higher. Most of the moment lies outside the spheres of the atoms that count as magnetic, so these energies aren't couplings between those atoms' spins."]}}